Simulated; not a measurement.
{"formula": "RbCo(SeO4)2", "space_group": "P-1", "property": "effective masses", "method": {"name": "r²SCAN+U without spin–orbit coupling or phonons, as the bare bands' conductivity masses, averaged over each edge's carriers at 300 K", "program": "The DFT code and BoltzTraP2 26.3.1"}, "notes": ["A carrier's mass is the harmonic mean over directions.", "The distance to the next band is the least at one k-point, among the states within 0.1 eV of the edge.", "A density-of-states mass is that of one band with both spins which would hold as many carriers.", "The moments are held in their order, which a real crystal may have lost at 300 K. Another order, even of nearly the same energy, can halve or double a heavy mass.", "Values are capped at 50 mₑ. A heavier mass is only rough, and the interpolation's noise can make it far too light.", "These masses can depend strongly on the U, and with the same U two codes differed by a quarter in one of our tests. Real carriers in such a crystal may hop as small polarons, which are left out.", "Coordinates of k are in the reciprocal axes of the conventional cell.", "The remaining notes are on the crystal's structure and ground state.", "The crystal's structure is within 0.1 Å of space group P-3.", "In our tests on oxides, the gap in r²SCAN with a U missed measured ones by 0.5 eV on average, and was about as often too wide as too narrow.", "r²SCAN+U can choose the wrong magnetic order, or give one to a crystal that really has none.", "With a U, an order of the d orbitals can distort a crystal far more than it really does."], "caution": "Some of these results are doubtful; see the notes after them.", "values": {"electron_mass_mₑ": 6.5, "electron_masses_by_direction_mₑ": {"at 10° from [1−10]": 3.0, "at 10° from [110]": 8.2, "along c": "over 50"}, "electron_density_of_states_mass_mₑ": 4.5, "effective_density_of_conduction_states_at_300_K_per_cm3": 2.4e+20, "conduction_bottom_at": "Γ", "distance_to_the_next_conduction_band_of_its_spin_eV": 0.26, "distance_to_the_conduction_bottom_of_the_other_spin_eV": 2.81, "hole_mass_mₑ": 5.5, "hole_masses_by_direction_mₑ": {"at 2° from b": 4.2, "at 14° from [101]": 5.4, "at 21° from the normal to the bc plane": 8.2}, "hole_density_of_states_mass_mₑ": 4.5, "effective_density_of_valence_states_at_300_K_per_cm3": 2.4e+20, "valence_top_at": "zone-boundary point k = (0, 0, 0.5)", "distance_to_the_next_valence_band_of_its_spin_eV": 0.01, "distance_to_the_valence_top_of_the_other_spin_eV": 0.05}, "structure": {"cell": {"a": 4.937, "b": 4.974, "c": 8.61, "alpha": 89.78, "beta": 89.77, "gamma": 60.33}, "sites": [["Rb", "1a", 0, 0, 0], ["Co", "1b", 0, 0, 0.5], ["Se", "2i", 0.3341, 0.3357, 0.6999], ["O", "2i", 0.0359, 0.3006, 0.6381], ["O", "2i", 0.3073, 0.6627, 0.6367], ["O", "2i", 0.3312, 0.9638, 0.3597], ["O", "2i", 0.3333, 0.3358, 0.8879]], "relaxed_in": "r²SCAN+U (U = 2.3 eV on Co)", "starting_structure": "a calculated one, made by putting other elements into a structure from the Materials Project or the Crystallography Open Database and relaxing it with the learned potential PET-OMat"}, "ground_state": {"method": "r²SCAN+U", "program": "dft", "energy_above_hull_meV_per_atom": 13, "magnetic_order": "ferromagnetic", "kind_of_order_is_decided_in_this_method": false}, "notes_on_the_results": {"notes": ["Electrons, whose edge lies at Γ: 3.00 mₑ at 10° from [1−10], 8.19 at 10° from [110] and 160 along c, with a harmonic mean of 6.49. Their density-of-states mass, that of one band with both spins which would hold as many carriers as all their valleys do, is 4.55 mₑ. At the edge's own wavevector, the next band of its spin lies 0.34 eV higher. Among the states within 0.1 eV of the edge, that vertical distance falls to about 0.26 eV. The other spin's edge lies about 2.81 eV higher.", "HSE06 puts the conduction bottom at zone-boundary point k = (0.5, 0.5, 0), so the electrons' masses may differ from these.", "The gap of these bands, 1.51 eV, is well under HSE06's, 2.82, but HSE06 can overstate the gaps of such compounds, so either may be the nearer.", "The remaining notes are on the crystal's structure and ground state.", "The crystal's relaxation began in space group P-3 with 12 atoms in the primitive cell, and didn't keep that symmetry.", "The magnetic order is undecided, since the lowest states are too close to rank with confidence.", "The gap depends on the order: in r²SCAN+U and on the same k-points, another state, with opposed spins and no net moment, has a gap that is 0.05 eV wider."], "on_the_method": {"known_error": "We have no test on magnets or on bands as narrow as its electrons' and holes', whose masses depend strongly on the functional and the U, and whose real carriers often hop as small polarons."}}, "run_times": {"this_property": ["r²SCAN+U single point with band energies, 4 runs (12 atoms, 256 k-points, spin-polarised): from 46 s (bands at 181 k-points) to 55 s (bands at 320 k-points) on 16 vCPUs (Intel Xeon), summing to 3.2 min.", "BoltzTraP2, band interpolation and Boltzmann transport (12 atoms, 12 bands, 444 irreducible k-points): 8 s on 4 vCPUs (Intel Xeon).", "Together these used 52 vCPU-minutes."]}}